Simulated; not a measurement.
{"formula": "NiRhGe", "space_group": "Pnma", "property": "electric field gradients and quadrupole couplings", "method": {"name": "r²SCAN", "program": "our DFT code", "known_error": "In our tests on 74 crystals, 83 quadrupole couplings of various elements lay typically 10% from the measured ones, and within 25% four times in five, though small ones can be far off."}, "notes": ["The gradients are for atoms at rest. Vzz is the tensor's principal value of largest size. A coupling is the size of eQVzz/h, for the isotope's tabulated quadrupole moment Q (Stone, IAEA, INDC(NDS)-0833, 2021).", "The gradient at Ni is less sure than the known error says. In our repeats of gradients over 0.3 × 10²¹ V/m² that passed our other checks, our DFT code's and VASP's sizes differed by over a quarter at 17 of 48 sites of Ni and 12 of 44 of Ir, against 4% of all others."], "caution": "Some of these results are doubtful; see the notes after them.", "structure": {"cell": {"a": 5.718, "b": 3.742, "c": 7.175}, "sites": [["Ni", "4c", 0.1449, 0.25, 0.0576], ["Rh", "4c", 0.0405, 0.25, 0.683], ["Ge", "4c", 0.2457, 0.25, 0.375]], "relaxed_in": "r²SCAN", "starting_structure": "a calculated one from the Open Quantum Materials Database"}, "values": {"sites": {"Ni": {"Vzz_1e21_V_per_m2": 1.12, "asymmetry": 0.81, "isotope": "61Ni", "quadrupole_coupling_size_MHz": 4.4, "highest_NQR_line_MHz": 2.43}, "Rh": {"Vzz_1e21_V_per_m2": -3.29, "asymmetry": 0.45}, "Ge": {"Vzz_1e21_V_per_m2": 3.3, "asymmetry": 0.12, "Vzz_axis": "at 34° to its shortest bond (to Ni)", "isotope": "73Ge", "quadrupole_coupling_size_MHz": 15.7, "highest_NQR_line_MHz": 2.61}}}, "ground_state": {"method": "r²SCAN", "program": "our DFT code", "energy_above_hull_meV_per_atom": 0, "magnetic_order": "none"}, "notes_on_the_results": {"notes": ["Among the atoms of Ge, Vzz lies along 2 different directions.", "By Löwdin's projections, Ge's p orbital along the axis of Vzz holds 0.96 electrons, and the two across it 1.02 each on average. These counts move charge from anions to cations, so they compare only between sites with like neighbours, and to about 0.03 electron. In our tests an imbalance of under 0.2 electron followed the gradient poorly.", "At Ni and Rh, a coarser mesh of k-points may change the gradient by up to a quarter, or by 0.04 × 10²¹ V/m² where it is small.", "Where the asymmetry is near 1, Vzz's sign and axis say little."]}, "run_times": {"this_property": ["Our DFT code, r²SCAN single point with electric field gradients (12 atoms, 1,152 k-points): 21 s on 16 vCPUs (AMD EPYC).", "Our DFT code, r²SCAN single point with electric field gradients (12 atoms, 540 k-points): 35 s on 4 vCPUs (AMD EPYC).", "Our DFT code, r²SCAN single point (12 atoms, 540 k-points): 41 s on 4 vCPUs (AMD EPYC).", "Together these used 11 vCPU-minutes."]}}